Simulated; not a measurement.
{"formula": "Ba2MgSeO6", "space_group": "Fm-3m", "property": "spin–orbit splittings at the band edges", "method": {"name": "r²SCAN with spin–orbit coupling", "program": "dft", "known_error": "In our tests on 11 semiconductors with no atom heavier than tellurium, r²SCAN's split-off energies were typically 5% under the measured ones (in Carrier and Wei, arXiv:cond-mat/0403409), while its gaps are usually too narrow, and its spin splittings have had only one test against measurement (Sakano et al., arXiv:1205.3005)."}, "notes": ["The bands, and so the gap, were made self-consistent with spin–orbit coupling, with no atom moved.", "The crystal has an inversion, which with time reversal keeps every level twofold, so no band's spins are split.", "The remaining notes are on the crystal's structure and ground state.", "The gap in r²SCAN is typically 20 to 30% too narrow, by our tests."], "values": {"r²SCAN_gap_without_the_coupling_eV": 1.53, "r²SCAN_gap_with_the_coupling_eV": 1.52, "valence_top_at": "Γ", "conduction_bottom_at": "Γ", "valence_split_off_energy_eV": 0.019, "valence_spin_splitting_meV": 0, "valence_spin_splitting_coefficient_α_eV_Å": 0, "conduction_spin_splitting_meV": 0, "conduction_spin_splitting_coefficient_α_eV_Å": 0}, "structure": {"cell": {"a": 7.967}, "sites": [["Ba", "8c", 0.25, 0.25, 0.25], ["Mg", "4a", 0, 0, 0], ["Se", "4b", 0.5, 0.5, 0.5], ["O", "24e", 0.2701, 0, 0]], "relaxed_in": "r²SCAN", "starting_structure": "a calculated one from the Alexandria database"}, "ground_state": {"method": "r²SCAN", "program": "dft", "energy_above_hull_meV_per_atom": 36, "magnetic_order": "none"}, "notes_on_the_results": {"notes": ["Without the coupling, the valence edge at Γ is a threefold level. With it, the edge there is fourfold, counting spins, and a twofold level lies 19 meV lower, which is the split-off energy.", "Without the coupling, the conduction edge isn't a threefold level that lies clear of the other bands, so it gets no split-off energy."]}, "run_times": {"this_property": ["r²SCAN+SOC single point with band energies (10 atoms, 4×4×4 k-mesh, with a search for the band edges over many further k-points): 7 s on 16 vCPUs (AMD EPYC)."]}}